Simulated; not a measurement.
{"series": "Mo((CH3)3CN)2(N(CH3)2)2* → Mo((CH3)3CN)2(N(CH3)2)* + N(CH3)2* on tetragonal MoSi₂(112)", "what_changes": "the layer that covers the face", "about": "These values are gathered from the members' own records, and the series may have further members that aren't given here. A pair of members is compared in the methods that have both. The methods disagree on it if two put it in opposite orders, each by more than any stated margin, and it's otherwise too close to tell if one is within that margin. Signs are counted likewise. A percentage is null where the mean size is within the margin. Agreement between methods doesn't show that they're right.", "quantities": [{"quantity": "the top above the free molecule, in eV", "methods_and_checks": ["Plane-wave PAW DFT. rev-vdW-DF2 made the structures and vibrations, from starts that learned potentials proposed, and r²SCAN+rVV10, optB88-vdW and RPBE are single points on those structures. optB88-vdW is close kin to rev-vdW-DF2, so their agreement shows little. RPBE has no dispersion, so it binds large fragments too weakly, to the slab and to each other. A star marks what is adsorbed. Energies are electronic, with no zero-point energy unless they say so. PET-MAD ran with D3 dispersion. A covered cell keeps its whole layer, and no barrier to getting through that is counted. Against 15 barriers of small molecules on Ru, Rh, Ir and NiAl, derived from measurements (three are those of functionals that match molecular beams, one of them RPBE), the mean absolute error was 0.41 eV (46% of the mean size) in rev-vdW-DF2, 0.50 (55%) in r²SCAN+rVV10, 0.35 (39%) in optB88-vdW and 0.16 (18%) in RPBE. On average rev-vdW-DF2 put the 7 from the gas 0.56 eV (77%) too low, the 5 splittings on the surface 0.29 eV (31%) too low and the 3 recombinations 0.28 eV (22%) too high. In rev-vdW-DF2, 29 differences between them of over 0.2 eV (0.87 on average) were 58% off, and 86% had the right sign. So rev-vdW-DF2 missed our pass mark (0.2 eV and 25%, with differences under 50% off and 85% right in sign). RPBE met it. Trends between faces are barely tested. No measured case had a halogen, a precursor or a large ligand, or was on Mo or a silicide. That check is of clean faces. Among spectators only two values were checked, water's binding among O on Ru and CO's barrier to burning among O on Rh (with 0.44 of a layer, against the measured 0.5), and the mean absolute error was 0.18 eV (20% of the mean size) in rev-vdW-DF2, 0.33 (37%) in r²SCAN+rVV10, 0.18 (21%) in optB88-vdW and 0.27 (30%) in RPBE. These are too few for a pass."], "members": [{"member": "none", "rev-vdW-DF2": -2.78, "r²SCAN+rVV10": -3.11, "optB88-vdW": -2.95, "RPBE": 0.18}, {"member": "(CH3)3CN*, 3 in the cell, or 1.8 a nm²", "note": "Its own record lists doubts. ", "r²SCAN+rVV10": -1.11, "optB88-vdW": -0.86, "RPBE": 3.67}, {"member": "N(CH3)2*, 4 in the cell, or 2.4 a nm²", "note": "Its own record lists doubts. ", "rev-vdW-DF2": -1.27, "r²SCAN+rVV10": -1.7, "optB88-vdW": -1.58, "RPBE": 3.16}, {"member": "I*, 6 in the cell, or 3.6 a nm²", "note": "In DFT a rough band between a minimum of the reactants and one of the products showed no saddle above both, so the top is the highest minimum on it. Its own record lists doubts.", "rev-vdW-DF2": -1.68, "r²SCAN+rVV10": -2.11, "optB88-vdW": -1.94, "RPBE": 2.38}, {"member": "CH3*, 8 in the cell, or 4.8 a nm²", "note": "Its own record lists doubts. ", "rev-vdW-DF2": 1.24, "r²SCAN+rVV10": 0.8, "optB88-vdW": 0.95, "RPBE": 5.61}, {"member": "Cl*, 8 in the cell, or 4.8 a nm²", "note": "Its own record lists doubts. ", "rev-vdW-DF2": -0.49, "r²SCAN+rVV10": -0.98, "optB88-vdW": -0.73, "RPBE": 4.22}, {"member": "H*, 8 in the cell, or 4.8 a nm²", "rev-vdW-DF2": -2.54, "r²SCAN+rVV10": -2.93, "optB88-vdW": -2.68, "RPBE": 0.64}, {"member": "Si*, 26 in the cell, or 15.7 a nm²", "note": "Its own record lists doubts. ", "r²SCAN+rVV10": -2.86, "optB88-vdW": -3.15, "RPBE": 0.04}, {"member": "Mo*, 32 in the cell, or 19.4 a nm²", "note": "On the lowest proposed path DFT found no saddle, and its start relaxed straight to the products. Its own record lists doubts.", "rev-vdW-DF2": -6.08, "r²SCAN+rVV10": -6.93, "optB88-vdW": -6.08, "RPBE": -1.8}]}]}